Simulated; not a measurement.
{"formula": "Zr2V3Ni", "space_group": "R-3m", "property": "magnetic ordering temperature, exchange couplings and magnons", "method": {"name": "r²SCAN linear response, with a classical Monte Carlo", "program": "The DFT code and UppASD 6.0.2"}, "notes": ["The spins are turned slightly, with all the electrons free to relax, and the energy is mapped on E = −Σ J e·e over pairs of unit vectors, so a positive J favours parallel spins.", "The response is on a k-mesh of 500 points, with 132 empty bands and a smearing of 0.1 eV.", "The model leaves out anisotropy, which can hold a collinear order against a small gain.", "The Curie–Weiss temperature is much rougher than an ordering temperature, and can have the wrong sign where couplings compete.", "A coupling's neighbours are the number of such pairs that an atom of its first site has, on average."], "caution": "Some of these results are doubtful; see the notes after them.", "values": {"neel_temperature_K": null, "mean_field_temperature_K": null, "curie_weiss_temperature_K": -68, "model_keeps_the_order": false, "magnon_bandwidth_meV": null, "mean_spins_with_what_they_induce_μB": {"V": 0.41}, "chief_couplings": [{"pair": "V–V", "distance_Å": 2.53, "neighbours": 4, "spins": "67% opposed", "J_meV": {"from": -5.58, "to": -3.69}}, {"pair": "V–V", "distance_Å": 4.39, "neighbours": 2.67, "spins": "half opposed", "J_meV": 1.18}, {"pair": "V–V", "distance_Å": 4.39, "neighbours": 1.33, "spins": "parallel", "J_meV": 0.67}, {"pair": "V–V", "distance_Å": 4.55, "neighbours": 2.67, "spins": "half opposed", "J_meV": -1.55}, {"pair": "V–V", "distance_Å": 4.55, "neighbours": 1.33, "spins": "opposed", "J_meV": -0.93}, {"pair": "V–V", "distance_Å": 5.06, "neighbours": 6, "spins": "67% opposed", "J_meV": {"from": -2.06, "to": 1.74}}, {"pair": "V–V", "distance_Å": 5.2, "neighbours": 6, "spins": "33% opposed", "J_meV": {"from": -3.0, "to": 1.13}}, {"pair": "V–V", "distance_Å": 8.85, "neighbours": 12, "spins": "33% opposed", "J_meV": {"from": -0.47, "to": 0.14}}]}, "structure": {"cell": {"a": 5.064, "c": 12.911}, "sites": [["Zr", "6c", 0, 0, 0.3733], ["V", "9d", 0.5, 0, 0.5], ["Ni", "3a", 0, 0, 0]], "relaxed_in": "r²SCAN", "starting_structure": "a calculated one from the Alexandria database"}, "ground_state": {"method": "r²SCAN", "program": "dft", "energy_above_hull_meV_per_atom": 35, "magnetic_order": "antiferromagnetic", "kind_of_order_is_decided_in_this_method": false}, "notes_on_the_results": {"notes": ["With all its spins parallel, the crystal lies 1.5 meV per spin above this order in r²SCAN, which is far less than in the model. So its spins don't follow the model, and none of these values can be relied on.", "In this calculation it is a metal.", "All of one atom's couplings add up to: V +11.4 meV. In such a sum each counts as positive where it favours this order. The model fades them out between 7 and 14 Å, and each sum is of the faded ones, though the chief couplings are given whole. Pairs that the crystal's symmetry relates have different couplings in this order, which no Heisenberg model on a rigid lattice would give. One cause may be that the order strains the cell, so that the pairs' lengths differ from those listed by up to 0.02 Å. The couplings are therefore averaged, and then add up to: V +8.63 meV. In the model, parallel spins lie 14 meV per spin above this order, with the structure held.", "Cooled in UppASD, the model ends in a spiral or canted state, 3.5 meV per spin below this order. That gain is 44.8% of the cooled state's energy. In that state the V–V pairs at 2.53 Å that are parallel in this order have a mean cosine of −0.49, and the V–V pairs at 2.53 Å that are opposed in this order have a mean cosine of −0.49. That is for the averaged couplings. With those that were calculated, a small turn lowers this order's energy markedly, so a canted state or another order may lie lower.", "In a classical Monte Carlo (UppASD) the cooled state orders at 22 K, against 61 K in mean field. Since that state isn't the collinear order that was calculated, neither of its temperatures is given as a value. Couplings from small turns may not hold so far from the calculated order, so they suggest only that turning some spins would lower it. In one direction its order has next to no stiffness, since its layers or chains are hardly coupled or since couplings cancel, and a lone layer or chain of such spins never quite orders. So the Monte Carlo's figure is only an estimate: the temperature at which the order spreads across the finite sample that was simulated, or across one of its layers. Whether and where the real crystal orders would depend on its anisotropy and on quantum fluctuations, which are left out.", "The remaining notes are on the crystal's structure and ground state.", "The magnetic order is undecided, since the lowest states are too close to rank with confidence. DFT often gives a metal weak moments that the real one lacks, so this one's may not be real.", "In its magnetic order, a distortion strains the crystal by up to 0.2% and shifts atoms by up to 0.01 Å, which is averaged out in the structure that is given."]}, "run_times": {"this_property": ["r²SCAN single point (12 atoms, 81 k-points, spin-polarised, light settings): 31 s on 4 vCPUs (AMD EPYC).", "r²SCAN single point with exchange couplings (12 atoms, 500 k-points, spin-polarised): 80 min on 16 vCPUs (AMD EPYC).", "UppASD, classical Heisenberg Monte Carlo temperature scan with the model's ground state (6 spins and 1,110 couplings per cell, supercells of some thousands of spins): 93 s on 16 vCPUs (AMD EPYC).", "Together these used 22 vCPU-hours."]}}